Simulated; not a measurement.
{"formula": "HfZrTi2P2", "space_group": "I4mm", "property": "electric field gradients and quadrupole couplings", "method": {"name": "r²SCAN", "program": "dft", "known_error": "In our tests on 74 crystals, 83 quadrupole couplings of various elements lay typically 10% from the measured ones, and within 25% four times in five, though small ones can be far off."}, "notes": ["The gradients are for atoms at rest. Vzz is the tensor's principal value of largest size. A coupling is the size of eQVzz/h, for the isotope's tabulated quadrupole moment Q (Stone, IAEA, INDC(NDS)-0833, 2021). A site's number counts its element's sites in the structure's order.", "Spin–orbit coupling is left out, which can move the gradients at and beside Hf. In our tests it moved some heavy elements' by next to nothing, and Bi's in Bi₂Se₃ by over half."], "caution": "Some of these results are doubtful; see the notes after them.", "values": {"sites": {"Hf": {"Vzz_1e21_V_per_m2": -15.5, "asymmetry": 0.0, "isotope": "177Hf", "quadrupole_coupling_size_MHz": 1261, "highest_NQR_line_MHz": 270}, "Zr": {"Vzz_1e21_V_per_m2": -5.91, "asymmetry": 0.0, "isotope": "91Zr", "quadrupole_coupling_size_MHz": 25.2, "highest_NQR_line_MHz": 7.55}, "Ti": {"Vzz_1e21_V_per_m2": -2.62, "asymmetry": 0.43, "Vzz_axis": "at right angles to c", "isotope": "49Ti", "quadrupole_coupling_size_MHz": 15.6, "highest_NQR_line_MHz": 3.28}, "P1": {"Vzz_1e21_V_per_m2": 0.16, "asymmetry": 0.0}, "P2": {"Vzz_1e21_V_per_m2": 1.13, "asymmetry": 0.0}}}, "structure": {"cell": {"a": 3.678, "c": 14.412}, "sites": [["Hf", "2a", 0, 0, 0], ["Zr", "2a", 0, 0, 0.3582], ["Ti", "4b", 0, 0.5, 0.1783], ["P", "2a", 0, 0, 0.5494], ["P", "2a", 0, 0, 0.8077]], "relaxed_in": "r²SCAN", "starting_structure": "a calculated one, made by putting other elements into a structure from the Materials Project or the Crystallography Open Database and relaxing it with the learned potential PET-OMat"}, "ground_state": {"method": "r²SCAN", "program": "dft", "energy_above_hull_meV_per_atom": 9, "magnetic_order": "none"}, "notes_on_the_results": {"notes": ["At Hf, Zr, P1 and P2, a coarser mesh of k-points may change the gradient by up to a quarter, or by 0.04 × 10²¹ V/m² where it is small."]}, "run_times": {"this_property": ["r²SCAN single point with electric field gradients (6 atoms, 4,096 k-points): 19 s on 16 vCPUs (AMD EPYC).", "r²SCAN single point with electric field gradients (6 atoms, 1,944 k-points): 31 s on 4 vCPUs (AMD EPYC).", "Together these used 7.1 vCPU-minutes."]}}